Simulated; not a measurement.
{"subject": "A step of wet etching: the Si–Si bond of SiH(SiH₃)(OH)–SiH₃, attacked in water by H₂SO₅, as an oxidant, with 3 further water molecules", "context": "The cluster is a free molecule that stands for one site of silicon, with no lattice to hold it. The etchant is met in sulfuric acid with H₂O₂. Clusters and etchants are crossed systematically, so this needn't be a workable etch, and one step's rate isn't a film's etch rate.", "cluster_smiles": "O[SiH:1]([SiH3])[SiH3:2]", "etchant_smiles": "[OH:3][O:4]S(O)(=O)=O", "numbered_atoms": "1 is the centre, 2 leaves it, and 3 or an atom like it attacks, and parts from 4. Protons on N, O, S and halogens are free to move, so the names are of the starting forms.", "total_charge": 0, "method": {"search": "A learned potential (OrbMol-v2), with a correction for the solvent that we fitted to DFT, searched at random for the complexes, intermediates and saddles, with protons passing directly or by way of the other molecules. It kept only paths on which the named etchant breaks the named bond, though a water may bind the centre too, and which leave the cluster's other bonds whole. So an attack by another of the molecules, on another bond or on a capping group may be faster. Most of that search ran on a quicker network that we taught to copy the potential, which then refined the lowest. A further search sought only a 1,2-shift, in which the oxidant's O binds one end of the bond, and the other end moves on to it as the oxidant splits. All structures are closed shells, so no path by way of radicals, or of the solid's own electrons and holes, was searched.", "structures_and_vibrations": "B3LYP-D4 in PySCF, in a C-PCM continuum of water with SMD's radii (but at least 2 Å for metals), then converged the lowest candidates, followed each saddle downhill to both its ends by relaxations in short steps, and gave the vibrations, by differences of its forces. Its basis is def2-SVP on H to F, and def2-TZVP on heavier atoms without the main groups' f functions, with diffuse functions on N, chalcogens and halogens. Every structure, vibration and energy here is from DFT or beyond. ", "energies": "Final energies are single points by PySCF, in the def2-TZVPD basis with density fitting, in SMD's continuum of water at 25 °C, with SMD18's radii for Br and I and at least 2 Å for each metal. Elements past Kr have def2's scalar-relativistic core potentials, and there is no other relativity, no spin–orbit coupling and no counterpoise correction. The second continuum is C-PCM, with 1.2 times the van der Waals radii (1.32 Å for H, and at least 2.4 Å for metals) and no surface tensions. The values in a vacuum are on the same structures. There most ions with two or more negative charges don't bind their last electrons, which only the basis holds in. CCSD(T) is a composite estimate of its basis limit in a vacuum, with ωB97M-V's solvation energy added: Hartree–Fock in quadruple zeta, MP2's correlation extrapolated from triple and quadruple zeta (both by PySCF), and Psi4's DLPNO-CCSD(T) less its local MP2 in triple zeta, with its normal cut-offs, but for a tight one on pairs and looser ones on triples. The bases are jun-cc-pV(n+d)Z for H, B to F and Al to Cl, cc-pwCVnZ for the d block, and aug-cc-pwCVnZ less its highest diffuse shell for the heavier p block, with core potentials from Cu on. The d block's outer cores and the heavier p block's d shells are correlated, and other cores are frozen. On 14 small reactions of ours, the local approximation was 0.014 eV (0.6% of their mean size) from canonical CCSD(T) on average, and at most 0.04 eV (3%), and bound every complex a little too weakly.", "charges_and_bond_orders": "Charges, Wiberg's bond orders (both in intrinsic atomic orbitals) and frontier levels are ωB97M-V's in SMD. Atoms are numbered by their lines in that point's own structure, and angles are in degrees.", "free_energies": "A free energy adds to each method's energy the zero-point and thermal terms of a rigid rotor and harmonic oscillator, with Grimme's free-rotor entropy for soft modes, at 1 mol/L. Each state is the lowest arrangement that was found for it, with no symmetry number or entropy of conformers, so values are for one bond. Changes of conformer and of hydrogen bonds, the moves of protons away from an intermediate's centre or within the reactants' and products' complexes, and a metal's uptake of water are all taken to be fast.", "barriers_and_rates": "The barrier is the largest rise in free energy along the path, from the separate reactants, their complex, or any intermediate that is reached before that rise's top. B3LYP-D4, with estimated thermal terms, judges which minima off the path are so reached. But where such a minimum seemed deep enough to raise the barrier, and its way in lay within about 30 kJ/mol of that top, ωB97M-V at 25 °C settles it for all methods. Every method's barrier is along the path that is lowest by ωB97M-V, which needn't be its own lowest. Rates are Eyring's, with no tunnelling or recrossing. The continuum is that of pure water at 25 °C at every temperature, which is a rough stand-in for a hot or concentrated bath, and its own entropy is counted in the energy. Bringing molecules together costs a gas's entropy here, so a barrier from the separate reactants probably grows too fast with temperature, by roughly 15 kJ/mol in 100 K, and these rates give no reliable activation energy."}, "known_errors": "These calculations missed their check against measurements, in every method. On 31 measured rates of molecules in water, ωB97M-V's barriers are 13 kJ/mol (17%) off on average, which is over a hundredfold in rate. It orders 49 of 53 clearly different pairs of molecules' rates rightly, but its differences are about as far off as the measured ones are large. Against 19 etch rates of Si, Ge and their compounds, each taken as one site's barrier, it's 27 kJ/mol (30%) off, and orders only 16 of 21 clear pairs rightly, so it doesn't predict selectivities. Its 22 activation energies are 30 kJ/mol (51%) too low on average. No molecule tested an oxidation, fluoride's attack on Si, or any bond of Si or Ge but Si–O, and nothing tested HfO₂, ZrO₂, a low-k film or any III–V compound but AlN. For Si–Si and Si–H bonds, ωB97M-V's barriers are 4 kJ/mol (5%) off on average against five etch rates of silicon, in baths with no oxidant. In our oxidations by peroxides, ωB97M-V is on average 14 kJ/mol (about 12% of the barrier) above CCSD(T) at 100 highest saddles whose O–O is over 1.7 Å, by up to 49, but on average level with it at 292 shorter ones. So a barrier with a long O–O is probably too high, and its choice between two mechanisms with unlike O–O lengths is unreliable. The products' complex is the lowest oxidised form that was found, which may lie further steps beyond the last saddle. In our own tests, three new searches in place of the one, with an earlier and less thorough way of following them up, moved 102 barriers by 4 kJ/mol (6%) on average, 13 of them by over 10, and by at most 26. Converging and vibrating the structures again in a triple-zeta basis on every atom moved 21 smaller cases' barriers by 1.2 kJ/mol (1.4%) on average, and by at most 4. The forces leave out the grid's response. Adding it, on a finer grid, moved 34 structures' free energies by 0.3 kJ/mol on average (0.4% of a typical barrier), and by at most 3.", "separate_reactants": {"about": "The zero of every level is the cluster alone at 1 mol/L, and the etchant together with its waters at 1 mol/L, each in the continuum. That leaves out the coming together of HSO₅⁻ and H₃O⁺ from a dilute bath, whose free energy is +20 kJ/mol by ωB97M-V at 1 mol/L, from three waters round each.", "cluster": {"centre": "Si2", "centre's_charge": 0.7, "centre's_neighbours": [{"atoms": "Si2–Si4", "group": "SiH₃, which leaves", "length_ang": 2.355, "bond_order": 0.96, "charge": 0.35}, {"atoms": "Si2–O1", "group": "OH", "length_ang": 1.676, "bond_order": 0.74, "charge": -0.91, "hydrogen_bonds_accepted": 0, "angle_from_the_leaving_atom": 112}, {"atoms": "Si2–Si3", "group": "SiH₃", "length_ang": 2.355, "bond_order": 0.96, "charge": 0.35, "angle_from_the_leaving_atom": 110}, {"atoms": "Si2–H6", "group": "H", "length_ang": 1.486, "bond_order": 0.93, "charge": -0.14, "angle_from_the_leaving_atom": 109}], "highest_filled_eV": -9.28, "lowest_empty_eV": 0.769}, "etchant_with_its_waters": {"molecules": "HSO₅⁻ + H₃O⁺ + 2 H₂O", "highest_filled_eV": -10.793}}, "mechanism": "oxidation in several steps", "lowest_path_found": [{"point": "the reactants' complex", "molecules": "HSO₅⁻ + Si₃H₈O + H₃O⁺ + 2 H₂O", "free_energy_at_25_C_kJ_per_mol": {"ωB97M-V": 17.0, "PBE0-D3(BJ)": 12.5, "r²SCAN-D4": 15.0, "LC-ωPBE-D3(BJ)": 14.3, "ωB97M-V in C-PCM": 16.5}, "energy_without_thermal_terms_by_ωB97M-V_kJ_per_mol": -41.5, "centre": "Si2", "centre's_charge": 0.68, "centre's_neighbours": [{"atoms": "Si2–Si4", "group": "SiH₃, which leaves", "length_ang": 2.362, "bond_order": 0.96, "charge": 0.35}, {"atoms": "Si2–O1", "group": "OH", "length_ang": 1.68, "bond_order": 0.73, "charge": -0.88, "hydrogen_bonds_accepted": 1, "angle_from_the_leaving_atom": 111}, {"atoms": "Si2–Si3", "group": "SiH₃", "length_ang": 2.354, "bond_order": 0.97, "charge": 0.36, "angle_from_the_leaving_atom": 111}, {"atoms": "Si2–H15", "group": "H", "length_ang": 1.488, "bond_order": 0.92, "charge": -0.14, "angle_from_the_leaving_atom": 108}]}, {"point": "saddle 1", "what": "Between the two ends of its descents, Si2–O5 forms and H22 moves from O5 to O13.", "unstable_mode_per_cm": "292i", "that_mode_mostly_changes": ["O5–H22", "O13–H22"], "free_energy_at_25_C_kJ_per_mol": {"ωB97M-V": 67.8, "PBE0-D3(BJ)": 65.1, "r²SCAN-D4": 58.2, "LC-ωPBE-D3(BJ)": 66.6, "ωB97M-V in C-PCM": 65.5}, "energy_without_thermal_terms_by_ωB97M-V_kJ_per_mol": 22.1, "centre": "Si2", "centre's_charge": 0.67, "centre's_neighbours": [{"atoms": "Si2–Si4", "group": "SiH₃, which leaves", "length_ang": 2.347, "bond_order": 0.96, "charge": 0.38}, {"atoms": "Si2–O1", "group": "OH₂", "length_ang": 1.759, "bond_order": 0.57, "charge": -0.7, "hydrogen_bonds_accepted": 0, "angle_from_the_leaving_atom": 118}, {"atoms": "Si2–Si3", "group": "SiH₃", "length_ang": 2.351, "bond_order": 0.95, "charge": 0.38, "angle_from_the_leaving_atom": 122}, {"atoms": "Si2–O5", "group": "O(O)", "length_ang": 2.134, "bond_order": 0.25, "charge": -0.48, "hydrogen_bonds_accepted": 1, "angle_from_the_leaving_atom": 88}, {"atoms": "Si2–H15", "group": "H", "length_ang": 1.517, "bond_order": 0.83, "charge": -0.21, "angle_from_the_leaving_atom": 99}], "other_changing_bonds": [{"atoms": "O5–H22", "length_ang": 1.294, "bond_order": 0.34}, {"atoms": "O13–H22", "length_ang": 1.137, "bond_order": 0.49}]}, {"point": "intermediate 1", "what": "an adduct", "molecules": "Si₃H₉SO₆⁻ + H₃O⁺ + 2 H₂O", "free_energy_at_25_C_kJ_per_mol": {"ωB97M-V": 39.4, "PBE0-D3(BJ)": 42.7, "r²SCAN-D4": 39.4, "LC-ωPBE-D3(BJ)": 40.2, "ωB97M-V in C-PCM": 42.2}, "energy_without_thermal_terms_by_ωB97M-V_kJ_per_mol": -8.1, "centre": "Si2", "centre's_charge": 0.61, "centre's_neighbours": [{"atoms": "Si2–Si4", "group": "SiH₃, which leaves", "length_ang": 2.348, "bond_order": 0.96, "charge": 0.4}, {"atoms": "Si2–O1", "group": "OH₂", "length_ang": 2.404, "bond_order": 0.17, "charge": -0.75, "hydrogen_bonds_accepted": 0, "angle_from_the_leaving_atom": 80}, {"atoms": "Si2–Si3", "group": "SiH₃", "length_ang": 2.346, "bond_order": 0.97, "charge": 0.38, "angle_from_the_leaving_atom": 119}, {"atoms": "Si2–O5", "group": "O(O)", "length_ang": 1.775, "bond_order": 0.56, "charge": -0.51, "hydrogen_bonds_accepted": 1, "angle_from_the_leaving_atom": 95}, {"atoms": "Si2–H15", "group": "H", "length_ang": 1.477, "bond_order": 0.93, "charge": -0.13, "angle_from_the_leaving_atom": 118}]}, {"point": "saddle 2", "what": "Between the two ends of its descents, Si2–O6 forms, Si4–O5 forms, Si2–Si4 breaks, O5–O6 breaks and H26 moves from O12 to O10.", "unstable_mode_per_cm": "503i", "that_mode_mostly_changes": ["O5–O6", "Si4–O5"], "free_energy_at_25_C_kJ_per_mol": {"ωB97M-V": 92.0, "PBE0-D3(BJ)": 77.8, "r²SCAN-D4": 47.4, "LC-ωPBE-D3(BJ)": 110.3, "ωB97M-V in C-PCM": 100.5}, "energy_without_thermal_terms_by_ωB97M-V_kJ_per_mol": 47.3, "centre": "Si2", "centre's_charge": 0.78, "centre's_neighbours": [{"atoms": "Si2–Si4", "group": "SiH₃, which leaves", "length_ang": 2.448, "bond_order": 0.7, "charge": 0.44}, {"atoms": "Si2–O1", "group": "OH₂", "length_ang": 2.011, "bond_order": 0.33, "charge": -0.71, "hydrogen_bonds_accepted": 0, "angle_from_the_leaving_atom": 85}, {"atoms": "Si2–Si3", "group": "SiH₃", "length_ang": 2.347, "bond_order": 0.96, "charge": 0.36, "angle_from_the_leaving_atom": 121}, {"atoms": "Si2–O5", "group": "O(O)", "length_ang": 1.722, "bond_order": 0.64, "charge": -0.56, "hydrogen_bonds_accepted": 1, "angle_from_the_leaving_atom": 71}, {"atoms": "Si2–O6", "group": "O(O)(S)", "length_ang": 2.866, "bond_order": 0.08, "charge": -0.67, "hydrogen_bonds_accepted": 0, "angle_from_the_leaving_atom": 105}, {"atoms": "Si2–H15", "group": "H", "length_ang": 1.477, "bond_order": 0.91, "charge": -0.14, "angle_from_the_leaving_atom": 120}], "other_changing_bonds": [{"atoms": "Si4–O5", "length_ang": 2.495, "bond_order": 0.19}, {"atoms": "O5–O6", "length_ang": 1.718, "bond_order": 0.64}, {"atoms": "O10–H26", "length_ang": 1.501, "bond_order": 0.2}, {"atoms": "O12–H26", "length_ang": 1.036, "bond_order": 0.62}]}, {"point": "the products' complex", "molecules": "Si₃H₈O₂ + HSO₄⁻ + H₃O⁺ + 2 H₂O", "free_energy_at_25_C_kJ_per_mol": {"ωB97M-V": -518.3, "PBE0-D3(BJ)": -498.3, "r²SCAN-D4": -502.0, "LC-ωPBE-D3(BJ)": -513.5, "ωB97M-V in C-PCM": -521.7}, "energy_without_thermal_terms_by_ωB97M-V_kJ_per_mol": -584.7, "centre": "Si2", "centre's_charge": 1.19, "centre's_neighbours": [{"atoms": "Si2–Si4", "group": "SiH₃(O), which leaves", "length_ang": 3.104, "bond_order": 0, "charge": 1.02}, {"atoms": "Si2–O1", "group": "OH", "length_ang": 1.653, "bond_order": 0.77, "charge": -0.89, "hydrogen_bonds_accepted": 1}, {"atoms": "Si2–Si3", "group": "SiH₃", "length_ang": 2.347, "bond_order": 0.95, "charge": 0.35}, {"atoms": "Si2–O5", "group": "O(Si)", "length_ang": 1.667, "bond_order": 0.69, "charge": -1.0, "hydrogen_bonds_accepted": 1}, {"atoms": "Si2–H15", "group": "H", "length_ang": 1.481, "bond_order": 0.89, "charge": -0.17}]}], "barrier": {"at_25_C_kJ_per_mol": {"ωB97M-V": 92.0, "PBE0-D3(BJ)": 77.8, "r²SCAN-D4": 58.2, "LC-ωPBE-D3(BJ)": 110.3, "ωB97M-V in C-PCM": 100.5}, "range_over_the_methods_kJ_per_mol": 52.1, "that_range_as_percent_of_ωB97M-V's_barrier": 57, "by_ωB97M-V_it_runs": "from the separate reactants to saddle 2", "its_parts_by_ωB97M-V_kJ_per_mol": {"energy_in_a_vacuum": 78.1, "the_continuum": -30.8, "zero_point_energy": -3.3, "thermal_enthalpy": 3.7, "minus_T_times_entropy": 44.3}, "the_same_rise_by_the_structures'_B3LYP-D4_kJ_per_mol": 69.9}, "rates": [{"celsius": 25, "barrier_by_ωB97M-V_kJ_per_mol": 92.0, "log10_of_the_rate_per_second_with_1_mol_per_L_of_etchant_with_its_parts_together": {"ωB97M-V": -3.3, "PBE0-D3(BJ)": -0.8, "r²SCAN-D4": 2.6, "LC-ωPBE-D3(BJ)": -6.5, "ωB97M-V in C-PCM": -4.8}}, {"celsius": 80, "barrier_by_ωB97M-V_kJ_per_mol": 101.3, "log10_of_the_rate_per_second_with_1_mol_per_L_of_etchant_with_its_parts_together": {"ωB97M-V": -2.1, "PBE0-D3(BJ)": 0.0, "r²SCAN-D4": 2.8, "LC-ωPBE-D3(BJ)": -4.8, "ωB97M-V in C-PCM": -3.4}}, {"celsius": 130, "barrier_by_ωB97M-V_kJ_per_mol": 109.7, "log10_of_the_rate_per_second_with_1_mol_per_L_of_etchant_with_its_parts_together": {"ωB97M-V": -1.3, "PBE0-D3(BJ)": 0.6, "r²SCAN-D4": 2.9, "LC-ωPBE-D3(BJ)": -3.7, "ωB97M-V in C-PCM": -2.4}}], "rival_saddles": [{"between_the_same_states_as": "saddle 2", "point": "saddle 3", "what": "Between the two ends of its descents, Si2–O6 forms, Si4–O5 forms, Si2–Si4 breaks, O5–O6 breaks and H28 moves from O13 to O10.", "unstable_mode_per_cm": "496i", "that_mode_mostly_changes": ["O5–O6", "Si4–O5"], "free_energy_at_25_C_kJ_per_mol": {"ωB97M-V": 94.9, "PBE0-D3(BJ)": 83.1, "r²SCAN-D4": 53.2, "LC-ωPBE-D3(BJ)": 112.9, "ωB97M-V in C-PCM": 98.5}, "energy_without_thermal_terms_by_ωB97M-V_kJ_per_mol": 47.0, "centre": "Si2", "centre's_charge": 0.75, "centre's_neighbours": [{"atoms": "Si2–Si4", "group": "SiH₃(O), which leaves", "length_ang": 2.449, "bond_order": 0.71, "charge": 0.45}, {"atoms": "Si2–O1", "group": "OH₂", "length_ang": 2.005, "bond_order": 0.34, "charge": -0.71, "hydrogen_bonds_accepted": 0, "angle_from_the_leaving_atom": 89}, {"atoms": "Si2–Si3", "group": "SiH₃", "length_ang": 2.352, "bond_order": 0.96, "charge": 0.37, "angle_from_the_leaving_atom": 114}, {"atoms": "Si2–O5", "group": "O(O)(Si)", "length_ang": 1.735, "bond_order": 0.62, "charge": -0.56, "hydrogen_bonds_accepted": 1, "angle_from_the_leaving_atom": 68}, {"atoms": "Si2–O6", "group": "O(O)(S)", "length_ang": 2.907, "bond_order": 0.08, "charge": -0.65, "hydrogen_bonds_accepted": 0, "angle_from_the_leaving_atom": 99}, {"atoms": "Si2–H15", "group": "H", "length_ang": 1.481, "bond_order": 0.91, "charge": -0.15, "angle_from_the_leaving_atom": 129}], "other_changing_bonds": [{"atoms": "Si4–O5", "length_ang": 2.421, "bond_order": 0.2}, {"atoms": "O5–O6", "length_ang": 1.694, "bond_order": 0.67}, {"atoms": "O10–H28", "length_ang": 1.505, "bond_order": 0.2}, {"atoms": "O13–H28", "length_ang": 1.034, "bond_order": 0.63}]}], "net_reaction": {"about": "That bond's reaction with the neutral reagent, between separate molecules in the continuum with no explicit water, each at 1 mol/L but for water, which is pure. The path's own products may differ from these, as by taking up water. Against eight measured equilibria, ωB97M-V's net reactions are 28 kJ/mol (109%) too favourable for the four in which HF replaces a borate's OH, and 6 (47%) off on average for the rest.", "smiles": "O=S(=O)(O)OO + O[SiH]([SiH3])[SiH3] >> O=S(=O)(O)O + O[SiH]([SiH3])O[SiH3]", "free_energy_at_25_C_kJ_per_mol": {"ωB97M-V": -549.6, "PBE0-D3(BJ)": -522.0, "r²SCAN-D4": -528.9, "LC-ωPBE-D3(BJ)": -541.9, "CCSD(T)": -556.3, "ωB97M-V in C-PCM": -550.6}, "energy_without_thermal_terms_by_ωB97M-V_kJ_per_mol": -556.5}, "other_saddles_or_held_points": {"about": "These are the structures' own B3LYP-D4 energies, with no thermal terms, above the reactants' complex. None is on the paths above.", "list": [{"between": ["the reactants' complex", "an adduct"], "is_a_saddle": true, "energy_kJ_per_mol": 61.7, "changing_bonds_ang": ["O–H 1.33", "Si–O 3.19", "O–H 1.11"]}, {"between": ["the products' complex", "a side reaction's product"], "is_a_saddle": true, "energy_kJ_per_mol": 65.7, "changing_bonds_ang": ["O–Si 2.06", "Si–Si 2.43", "Si–O 2.51", "O–O 1.69", "O–H 1.50", "O–H 1.04"]}, {"between": ["intermediate 1", "an adduct"], "is_a_saddle": true, "energy_kJ_per_mol": 76.8, "changing_bonds_ang": ["Si–O 1.93", "O–H 1.27", "O–H 1.15"]}, {"between": ["the reactants' complex", "the products' complex"], "is_a_saddle": true, "energy_kJ_per_mol": 79.7, "changing_bonds_ang": ["Si–Si 2.44", "Si–O 2.27", "Si–O 2.43", "O–O 1.69", "O–H 1.02", "O–H 1.09", "O–H 1.37"]}, {"between": ["the reactants' complex", "the products' complex"], "is_a_saddle": true, "energy_kJ_per_mol": 91.0, "changing_bonds_ang": ["Si–Si 2.41", "Si–O 2.68", "Si–O 1.90", "O–O 1.60", "O–H 1.37", "O–H 1.50", "O–H 1.03", "O–H 1.10"]}]}, "starts_in_the_search": 37961, "series": ["Si(SiH₃)–SiH₃, with H or OH on the centre, in which what changes is the number of OH groups on the centre", "SiH(SiH₃)(OH)–SiH₃ with each etchant"], "structures_ang": {"the separate cluster": ["O -0.884 -1.201 -1.616", "Si -0.354 0.138 -0.758", "Si -1.498 0.364 1.288", "Si 1.972 0.069 -0.392", "H -0.777 -2.074 -1.207", "H -0.682 1.289 -1.640", "H -1.045 1.600 1.982", "H -2.969 0.446 1.080", "H -1.213 -0.800 2.169", "H 2.719 -0.046 -1.674", "H 2.406 1.311 0.303", "H 2.326 -1.096 0.463"], "the reactants' complex": ["O 1.477 1.034 1.200", "Si 2.427 -0.165 0.507", "Si 2.497 -2.084 1.869", "Si 1.692 -0.691 -1.675", "O -1.940 -1.684 -0.455", "O -0.984 -1.102 0.447", "S -1.729 -0.626 1.851", "O -0.558 -0.140 2.564", "O -2.671 0.423 1.462", "O -2.361 -1.791 2.418", "O -2.166 0.270 -2.345", "O 0.244 2.956 -0.250", "O -2.101 2.105 -0.492", "H 0.755 2.277 0.264", "H 3.789 0.426 0.414", "H 1.223 -2.842 1.802", "H 3.594 -2.967 1.386", "H 2.767 -1.725 3.287", "H 2.865 -0.848 -2.579", "H 0.915 -1.955 -1.713", "H 0.839 0.405 -2.208", "H -2.027 -0.977 -1.152", "H -2.308 1.540 0.311", "H -2.970 0.236 -2.891", "H -1.422 0.284 -2.970", "H 0.673 2.999 -1.120", "H 0.718 0.713 1.741", "H -2.128 1.467 -1.275", "H -1.111 2.461 -0.398"], "saddle 1": ["O -0.273 -1.599 1.225", "Si 0.734 -1.417 -0.205", "Si 2.868 -0.480 0.104", "Si -0.314 -1.498 -2.304", "O 0.054 0.596 -0.015", "O -1.387 0.753 -0.159", "S -2.028 1.338 1.244", "O -3.430 1.350 0.901", "O -1.428 2.641 1.475", "O -1.647 0.355 2.262", "O -0.675 -3.791 2.393", "O -0.667 4.281 -0.645", "O 0.755 2.343 -1.550", "H -0.789 -0.860 1.675", "H 1.161 -2.868 -0.089", "H 3.787 -1.164 -0.846", "H 3.314 -0.801 1.488", "H 2.984 0.985 -0.097", "H -0.393 -0.176 -2.979", "H 0.449 -2.429 -3.180", "H -1.695 -2.037 -2.167", "H 0.465 1.500 -0.844", "H -0.421 -2.519 1.690", "H 0.154 -4.211 2.679", "H -1.100 -4.441 1.808", "H -1.001 3.834 0.165", "H -0.153 5.041 -0.329", "H 0.221 3.168 -1.255", "H 0.455 2.106 -2.445"], "intermediate 1": ["O -2.702 -1.012 1.666", "Si -0.903 -0.554 0.139", "Si 0.427 -0.986 2.022", "Si -2.063 1.484 0.022", "O 0.290 -0.115 -1.101", "O 1.196 -1.241 -1.310", "S 1.171 -1.700 -2.907", "O 2.113 -2.795 -2.837", "O -0.194 -2.045 -3.229", "O 1.651 -0.531 -3.650", "O -2.769 0.196 4.099", "O 3.444 1.115 -2.728", "O 2.172 1.806 -0.751", "H -2.849 -1.959 1.813", "H -1.537 -1.736 -0.479", "H 0.071 -0.048 3.120", "H 1.870 -0.803 1.713", "H 0.221 -2.375 2.512", "H -1.301 2.493 -0.761", "H -2.279 2.016 1.392", "H -3.383 1.281 -0.628", "H -2.742 -0.588 2.562", "H 3.562 1.857 -3.349", "H -3.381 0.949 4.114", "H -1.894 0.590 4.253", "H 2.807 0.454 -3.155", "H 2.926 1.475 -1.828", "H 1.424 1.154 -0.786", "H 2.651 1.618 0.073"], "saddle 2": ["O -2.554 -0.910 1.570", "Si -0.918 -0.838 0.403", "Si 0.534 -1.144 2.221", "Si -1.731 1.388 -0.211", "O 0.085 -0.202 -0.844", "O 1.301 -1.304 -1.351", "S 1.117 -1.593 -2.896", "O 2.183 -2.553 -3.153", "O -0.224 -2.098 -3.132", "O 1.333 -0.304 -3.597", "O -2.758 0.418 3.794", "O 3.010 1.386 -2.727", "O 2.135 1.592 -0.412", "H -2.985 -1.776 1.679", "H -1.472 -2.042 -0.251", "H 0.271 -0.106 3.255", "H 1.954 -1.038 1.799", "H 0.311 -2.477 2.844", "H -0.824 2.337 -0.891", "H -2.172 1.995 1.074", "H -2.911 1.126 -1.073", "H -2.641 -0.395 2.440", "H 2.897 2.222 -3.214", "H -3.226 1.258 3.659", "H -1.874 0.674 4.105", "H 2.356 0.691 -3.130", "H 2.688 1.531 -1.719", "H 1.372 0.967 -0.474", "H 2.744 1.195 0.232"], "the products' complex": ["O -0.763 -0.801 1.514", "Si -1.706 -1.132 0.196", "Si -3.125 0.656 -0.349", "Si -0.081 -2.718 -1.922", "O -0.712 -1.402 -1.115", "O -0.563 1.827 1.893", "S 0.453 2.800 1.484", "O 0.279 3.017 -0.084", "O 0.253 4.120 2.039", "O 1.817 2.281 1.682", "O 2.706 0.256 0.281", "O 1.769 -1.825 1.345", "O 0.910 0.838 -1.518", "H -0.595 0.158 1.707", "H -2.393 -2.412 0.486", "H -3.824 1.159 0.861", "H -4.140 0.177 -1.325", "H -2.351 1.759 -0.969", "H 1.343 -2.432 -2.201", "H -0.219 -3.921 -1.069", "H -0.821 -2.904 -3.190", "H 0.269 0.092 -1.501", "H 2.435 1.018 0.887", "H 2.367 -0.625 0.739", "H 2.130 0.393 -0.538", "H 2.162 -2.037 2.206", "H 0.839 -1.544 1.528", "H 0.461 2.183 -0.614", "H 1.102 1.020 -2.452"], "saddle 3": ["O 0.310 -0.268 -3.037", "Si 0.054 0.339 -1.143", "Si -2.242 0.788 -1.388", "Si 0.543 -1.940 -0.391", "O 0.295 0.267 0.573", "O -0.113 1.665 1.439", "S -1.100 1.250 2.611", "O -2.257 0.584 2.044", "O -1.376 2.537 3.235", "O -0.339 0.339 3.499", "O -1.487 -1.967 -3.826", "O 2.865 0.578 1.547", "O 2.134 0.721 3.913", "H -0.364 -0.920 -3.423", "H 0.990 1.430 -1.499", "H -3.055 -0.344 -0.874", "H -2.627 2.029 -0.671", "H -2.559 0.968 -2.830", "H 1.747 -2.098 0.457", "H -0.651 -2.462 0.315", "H 0.749 -2.745 -1.627", "H 1.986 0.473 1.106", "H -1.138 -2.726 -4.321", "H -2.166 -1.581 -4.404", "H 0.448 0.438 -3.692", "H 3.222 1.423 1.227", "H 2.527 0.665 2.919", "H 1.115 0.578 3.809", "H 2.491 -0.021 4.433"]}, "run_times": ["search by a learned potential (OrbMol-v2) plus a model of solvation, 7 runs (29 atoms): 414 to 856 s each on 32 vCPUs (AMD EPYC, Intel Xeon).", "convergence of saddles, with the descents to their ends, by B3LYP-D4 in C-PCM water, in PySCF, 13 runs (29 atoms): 1,296 to 17,048 s each on 16 vCPUs (AMD EPYC, Intel Xeon).", "relaxation of the lowest candidates by B3LYP-D4 in C-PCM water, in PySCF, 8 runs (29 atoms): 216 to 1,567 s each on 16 vCPUs (AMD EPYC, Intel Xeon).", "vibrations by B3LYP-D4 in C-PCM water, in PySCF, 7 runs (29 atoms): 728 to 1,062 s each on 32 vCPUs (AMD EPYC, Intel Xeon).", "def2-TZVPD single points in PySCF, in four functionals in SMD water, and in ωB97M-V also in C-PCM and a vacuum, 14 runs (29 atoms): 622 to 1,157 s each on 8 vCPUs (AMD EPYC, Intel Xeon).", "search by a learned potential (OrbMol-v2) plus a model of solvation, 5 runs (12 to 17 atoms): 17 to 750 s each on 16 vCPUs (AMD EPYC, Intel Xeon).", "relaxation of the lowest candidates by B3LYP-D4 in C-PCM water, in PySCF, 4 runs (7 to 13 atoms): 51 to 138 s each on 4 vCPUs (AMD EPYC).", "vibrations by B3LYP-D4 in C-PCM water, in PySCF, 4 runs (7 to 13 atoms): 86 to 256 s each on 4 vCPUs (AMD EPYC).", "relaxation of the lowest candidates by B3LYP-D4 in C-PCM water, in PySCF, 2 runs (17 atoms): 199 to 1,300 s each on 8 vCPUs (AMD EPYC).", "vibrations by B3LYP-D4 in C-PCM water, in PySCF, 2 runs (17 atoms): 233 to 281 s each on 16 vCPUs (AMD EPYC).", "def2-TZVPD single points in PySCF, in four functionals in SMD water, and in ωB97M-V also in C-PCM and a vacuum, 6 runs (7 to 17 atoms): 83 to 347 s each on 4 vCPUs (AMD EPYC).", "search by a learned potential (OrbMol-v2) plus a model of solvation, 2 runs (7 to 8 atoms): 141 to 193 s each on 4 vCPUs (AMD EPYC)."]}